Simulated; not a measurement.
{"formula": "K3Ag3As2", "space_group": "R-3m", "property": "point defect", "of": {"defect": "K on Ag's site"}, "method": {"name": "HSE06 supercell at one k-point, with the atoms held where r²SCAN+rVV10 left them after a search in PBEsol, and corrected for its size", "program": "VASP 6.6.1, with our DFT code for the band gap and the permittivities, and pydefect 0.10.1 for the correction", "known_error": "This sort of defect wasn't checked systematically, but donors' levels deeper than 0.1 eV were 0.3 eV from measured ones on average, and anion vacancies' 0.5 eV; it binds localised holes less deeply than our study in r²SCAN, by up to 2 eV in the widest gaps."}, "notes": ["Charges from +2 to −2 were calculated, in a supercell of 48 atoms whose images lie 11.5 Å apart. There, at one mean-value k-point, away from Γ, VASP relaxed 14 defect structures with PBEsol, and then, with r²SCAN+rVV10, the best at each charge that the defect held. A relaxation stops, often at its first step in the second functional, once it is predicted to gain under 4 meV more in the first or 8 meV in the second, and that gain is counted. One that runs out of steps may have up to 50 meV left. The size correction (after Kumagai and Oba) uses a static permittivity of 11.6 to 11.9 by axis.", "An electron that might trap itself beside it wasn't sought. Only the nearest neighbours are listed, so longer bonds may be left out.", "The remaining notes are on the crystal's structure and ground state.", "The gap in r²SCAN+rVV10 is typically 20 to 30% too narrow, by our tests."], "caution": "Some of these results are doubtful; see the notes after them.", "structure": {"cell": {"a": 5.909, "c": 21.313}, "sites": [["K", "3a", 0, 0, 0], ["K", "6c", 0, 0, 0.4089], ["Ag", "9d", 0.5, 0, 0.5], ["As", "6c", 0, 0, 0.2557]], "relaxed_in": "r²SCAN+rVV10", "starting_structure": "a measured one from the Crystallography Open Database"}, "values": {"host_band_gap_eV": 1.64, "stable_charges": null, "transition_levels": [{"charges": "+1/0", "above_valence_band_eV": null, "below_conduction_band_eV": null}]}, "ground_state": {"method": "r²SCAN+rVV10", "program": "our DFT code", "energy_above_hull_meV_per_atom": 0, "magnetic_order": "none"}, "notes_on_the_results": {"notes": ["VASP then ran HSE06 on three of the defect's structures and on the perfect cell, with the atoms held. Those are the states that were stable in r²SCAN or might become so, and the hybrid hasn't tested any other charge. The valence-band top is the perfect cell's highest level, moved by r²SCAN's step from its k-point to the true top, and the gap of 1.6 eV is HSE06's by our DFT code.", "A carrier is widely spread in the hybrid. In so small a cell its exchange with itself and the size correction then make its level too deep, so that isn't settled.", "As the Fermi level rises through the gap, the defect's charge seems to go from +1 to 0. (+1/0) isn't settled, and came out 0.18 eV above the valence-band top and 1.45 eV below the conduction-band bottom. No negative state was found to be stable in the gap.", "Counting from the valence-band top, the study from r²SCAN+rVV10's energies, in the same gap, has (+1/0) at 0.25 eV. That study's energy at a charge of +1 isn't plain r²SCAN's, whose self-interaction tends to spread a carrier. The trapped hole's energy is taken from its orbital, as calculated in the same structure without that carrier.", "At a charge of 0, it has 2 As at 3.02 Å, 4 Ag at 3.12 Å and 4 K at 3.57 Å, where Ag had 2 As at 2.55 Å, 4 Ag at 2.95 Å and 4 K at 3.54 Å. At a charge of +1, with one unpaired electron and 61% of the atoms' spin on two As, it has 2 As at 3.00 Å, 4 Ag at 3.14 Å and 4 K at 3.60 Å, where Ag had 2 As at 2.55 Å, 4 Ag at 2.95 Å and 4 K at 3.54 Å.", "At a charge of +1 a carrier has a wide orbital, which in so small a cell gains up to 0.10 eV too much by exchange with itself, so it may be bound that much less."]}, "run_times": {"this_property": ["Our DFT code, r²SCAN single point, 2 runs (8 atoms): 6 s (50 k-points) and 6 s (196 k-points) on 4 vCPUs (AMD EPYC).", "Our DFT code, r²SCAN single point with band energies, 2 runs (8 atoms, 50 k-points): 4 s (bands at 12 k-points) and 7 s (bands at 48 k-points) on 4 vCPUs (AMD EPYC).", "Our DFT code, HSE06 single point with band energies (8 atoms, 108 k-points, bands at 2 k-points): 78 s on 16 vCPUs (AMD EPYC).", "Our DFT code, r²SCAN single point with band energies (8 atoms, 108 k-points, bands at 4 k-points): 8 s on 4 vCPUs (AMD EPYC).", "Our DFT code, r²SCAN DFPT Γ-point phonons, permittivity and Born charges with their ground state (8 atoms, 128 k-points, further k-points of its own for the field's response): 62 s on 16 vCPUs (AMD EPYC).", "pydefect, finite-size charge corrections, 16 runs: 2 to 4 s each on 4 vCPUs (Intel Xeon), summing to 37 s.", "Its runs, timed or not, include those on the perfect crystal, and the semilocal search for the defect's structures."]}}